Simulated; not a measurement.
{"material": "amorphous Sn₀.₈Zr₀.₂O₂ on monolayer MoSe₂", "family": "amorphous insulators on monolayer channels", "design": {"channel": "MoSe2", "host": "Sn", "guest": "Zr", "share": 0.2, "nitrogen": 0}, "what": "one periodic stack of amorphous Sn₀.₈Zr₀.₂O₂ and monolayer MoSe₂, with two interfaces", "formula": "Mo12Sn36Zr9H8O94Se24", "method": "A stack is periodic, with one perfect trigonal prismatic sheet of 12 formula units between the two faces of a film of the insulator. The film was melted and quenched alone by the learned potential PET-MAD, with every mass set to 25 u, and four hydrogens on each face, which extra anions balance (two H₂O in an oxide). Restraints kept it within 21 Å, the anions apart, and each hydrogen on an anion near its face. That potential, with D3's dispersion, laid the sheet on the film and set the stack's height. Then r²SCAN+rVV10 relaxed its atoms for up to about eight steps at Γ, and r²SCAN at one other k-point lined up the sheet and the film's middle by the potentials at their atoms. The insulator's edges are medians over 6 cells of the glass alone, which PET-MAD quenched and r²SCAN relaxed. They are from PBE0 with 1/ε∞ of exact exchange, in one snapshot of PET-MAD's zero-point and 300 K vibrations. The sheet is cut from the 2H crystal, as r²SCAN+rVV10 relaxes that. Its edges are the free sheet's in HSE06, each moved as spin–orbit coupling moves r²SCAN's. The code is our DFT code, but for the crystal, the spin–orbit shifts and the glass's ε∞, which are VASP's.", "check_against_measurements": {"summary": "This method failed its check, against 20 barriers for holes by photoemission on MoS₂ and WS₂ of one or more layers. A change of insulator was 1.31 eV off (root mean square), where 0.5 was allowed and predicting no change gives 1.28. The values were 1.0 eV off, and the worst, one each of TiO₂ and ZnO, 2.5 eV. Three changes of channel on silica were 0.95 eV off, against 0.57. Six conduction edges by internal photoemission were from 0.4 eV too low to 1.4 eV too high. These figures are from before hydrogen was tethered to the anions in the melt. The channel's gap, which the barrier for electrons subtracts, is unchecked, as are the density, the permittivity and the bonds.", "properties": {}}, "caveats": ["The barriers rest on the dipoles of the film's faces, which the potential and the assumed amount of hydrogen set, and the standard errors leave that out. The potential feels no long-range field, and nothing keeps a film unpolarised. So a stack's barriers are for the film's middle, between faces whose own can differ by 2 eV. An insulator that is grown on a sheet may meet it quite differently, and its screening of the sheet's gap isn't included.", "A stack has a gap if r²SCAN gives it over 0.3 eV at its one k-point. The others are averaged in, and the mean is unsound if they are the majority.", "By our own rule, a cell is partly crystallised if its cations' strongest Bragg peak is over half a perfect crystal's. Glassy ones have 0.15 to 0.4 of it, and some lie between.", "The hybrid's gaps of these glasses can miss those of real films by about 2 eV either way. Silica's is 9.9 eV against a measured 8.9 (Afanas'ev and Stesmans, 2000).", "The quick quench leaves defects in some films, such as molecules of water, or silicon with under four anions."], "this_stack": {"electron_barrier_ev": -0.64, "hole_barrier_ev": 2.331, "r2scan_gap_at_one_k_point_ev": 1.341}, "mean_of_all_stacks": {"electron_barrier_ev": -1.094, "hole_barrier_ev": 2.785, "percent_with_a_gap": 93.75}, "partly_crystallised": false, "strongest_bragg_peak_of_the_cations": 0.305, "closest_pair_across_without_hydrogen": {"atoms": "Se–O", "angstrom": 3.06}, "hydrogens_on_no_anion": 0, "quench_ps": 15.6, "structure_from_learned_potential": {"lattice_angstrom": [[11.46, 0.0, 0.0], [-5.73, 9.924, 0.0], [0.0, 0.0, 27.332]], "sites_fractional": [["Mo", 0.1709, 0.6779, 0.0591], ["Se", 0.8389, 0.3469, 0.9995], ["Se", 0.839, 0.3451, 0.1209], ["Mo", 0.3385, 0.0143, 0.0589], ["Se", 0.0041, 0.6789, 0.9994], ["Se", 0.0071, 0.6795, 0.1207], ["Mo", 0.1718, 0.1798, 0.0603], ["Se", 0.839, 0.8461, 1.0], ["Se", 0.8403, 0.8472, 0.1209], ["Mo", 0.3385, 0.5129, 0.0601], ["Se", 0.0055, 0.179, 0.9994], ["Se", 0.0057, 0.1803, 0.1208], ["Mo", 0.5069, 0.8465, 0.0594], ["Se", 0.1723, 0.5117, 0.9988], ["Se", 0.1709, 0.512, 0.1201], ["Mo", 0.5061, 0.3473, 0.06], ["Se", 0.1709, 0.0132, 0.9991], ["Se", 0.1733, 0.0133, 0.1206], ["Mo", 0.6728, 0.6801, 0.0608], ["Se", 0.3389, 0.3463, 0.9999], ["Se", 0.3391, 0.3471, 0.1207], ["Mo", 0.8396, 0.0134, 0.0603], ["Se", 0.5067, 0.6793, 0.9996], ["Se", 0.5045, 0.6802, 0.1209], ["Mo", 0.673, 0.18, 0.0599], ["Se", 0.3393, 0.8463, 0.9987], ["Se", 0.3386, 0.8477, 0.1177], ["Mo", 0.8395, 0.5127, 0.0608], ["Se", 0.5069, 0.1813, 0.9992], ["Se", 0.5048, 0.1796, 0.1196], ["Mo", 0.0061, 0.8462, 0.0603], ["Se", 0.6739, 0.5145, 0.0005], ["Se", 0.6722, 0.5127, 0.1213], ["Mo", 0.0051, 0.3456, 0.0598], ["Se", 0.6736, 0.0135, 0.9992], ["Se", 0.6721, 0.0129, 0.1204], ["O", 0.4418, 0.648, 0.5567], ["O", 0.7046, 0.1069, 0.855], ["O", 0.054, 0.3192, 0.6024], ["O", 0.0666, 0.1602, 0.3391], ["Sn", 0.3613, 0.5309, 0.4965], ["Sn", 0.7719, 0.372, 0.2905], ["Sn", 0.2905, 0.1219, 0.4306], ["O", 0.9394, 0.4078, 0.4605], ["Zr", 0.6185, 0.5102, 0.856], ["O", 0.5442, 0.2505, 0.6999], ["O", 0.9597, 0.4302, 0.2685], ["Sn", 0.9789, 0.8877, 0.596], ["Sn", 0.7447, 0.2682, 0.8117], ["O", 0.6182, 0.6256, 0.3405], ["O", 0.9518, 0.1388, 0.5159], ["O", 0.6968, 0.3932, 0.8392], ["Sn", 0.8823, 0.3213, 0.6003], ["O", 0.1187, 0.9633, 0.3912], ["O", 0.6416, 0.9257, 0.714], ["Sn", 0.8088, 0.6529, 0.3417], ["O", 0.0431, 0.7532, 0.6904], ["Sn", 0.7977, 0.4367, 0.4214], ["O", 0.9351, 0.4784, 0.5548], ["O", 0.4055, 0.9479, 0.5531], ["O", 0.3508, 0.3634, 0.5326], ["O", 0.5258, 0.501, 0.6461], ["O", 0.5317, 0.7609, 0.6408], ["Sn", 0.0609, 0.5566, 0.3227], ["O", 0.2635, 0.687, 0.3186], ["O", 0.2331, 0.0347, 0.2934], ["Sn", 0.2333, 0.2108, 0.2945], ["O", 0.9682, 0.8535, 0.7721], ["O", 0.8293, 0.8468, 0.3413], ["O", 0.3903, 0.0641, 0.3852], ["O", 0.1925, 0.6704, 0.5682], ["O", 0.0837, 0.3395, 0.7147], ["O", 0.1521, 0.8812, 0.601], ["O", 0.3832, 0.3546, 0.7211], ["O", 0.9164, 0.6789, 0.602], ["Sn", 0.6296, 0.9586, 0.7891], ["Sn", 0.6016, 0.6548, 0.5989], ["Sn", 0.1026, 0.3206, 0.7838], ["O", 0.2779, 0.7052, 0.6523], ["O", 0.9, 0.9124, 0.4413], ["O", 0.6194, 0.1893, 0.3194], ["O", 0.6102, 0.7986, 0.829], ["O", 0.5268, 0.5201, 0.7953], ["Zr", 0.3981, 0.7863, 0.59], ["O", 0.7985, 0.7934, 0.6463], ["Sn", 0.8203, 0.9353, 0.5063], ["Zr", 0.7305, 0.9581, 0.6435], ["O", 0.0155, 0.6745, 0.4938], ["O", 0.2215, 0.9714, 0.481], ["O", 0.6635, 0.4622, 0.3822], ["O", 0.9418, 0.1944, 0.4136], ["O", 0.7795, 0.6938, 0.8574], ["Zr", 0.1457, 0.3146, 0.3955], ["O", 0.131, 0.1755, 0.8037], ["O", 0.1558, 0.2607, 0.2398], ["O", 0.817, 0.3323, 0.7468], ["Sn", 0.7978, 0.828, 0.808], ["O", 0.1307, 0.0643, 0.5518], ["O", 0.3082, 0.4472, 0.4308], ["Zr", 0.7496, 0.3778, 0.6897], ["O", 0.5793, 0.1044, 0.7796], ["Sn", 0.4326, 0.7859, 0.7053], ["O", 0.7685, 0.54, 0.2823], ["O", 0.8934, 0.6598, 0.4092], ["Sn", 0.4539, 0.1259, 0.2721], ["O", 0.9378, 0.0361, 0.6111], ["O", 0.6962, 0.2189, 0.4274], ["O", 0.3182, 0.3389, 0.3517], ["Sn", 0.6121, 0.8006, 0.3454], ["O", 0.1865, 0.7733, 0.4033], ["O", 0.4165, 0.2723, 0.2619], ["O", 0.9427, 0.4763, 0.6526], ["O", 0.2829, 0.0296, 0.7897], ["O", 0.4834, 0.1942, 0.5213], ["Sn", 0.8742, 0.7458, 0.7074], ["O", 0.9531, 0.3259, 0.8288], ["Sn", 0.3784, 0.2591, 0.6605], ["Sn", 0.9103, 0.0205, 0.38], ["O", 0.3876, 0.9448, 0.3072], ["Sn", 0.5776, 0.0699, 0.381], ["O", 0.8758, 0.4326, 0.3562], ["Sn", 0.4156, 0.0729, 0.7367], ["O", 0.2844, 0.655, 0.4723], ["O", 0.4257, 0.808, 0.7811], ["Sn", 0.8448, 0.5911, 0.538], ["O", 0.5097, 0.377, 0.9098], ["O", 0.4555, 0.6507, 0.3848], ["O", 0.2166, 0.2498, 0.6266], ["O", 0.7088, 0.9944, 0.471], ["O", 0.6515, 0.5393, 0.5572], ["O", 0.4813, 0.8724, 0.3846], ["O", 0.4663, 0.5701, 0.8794], ["O", 0.4283, 0.6195, 0.7318], ["O", 0.5408, 0.5547, 0.4686], ["O", 0.7362, 0.5388, 0.7091], ["O", 0.0337, 0.7223, 0.3192], ["O", 0.2651, 0.0856, 0.6984], ["O", 0.7272, 0.452, 0.4873], ["O", 0.5592, 0.81, 0.2769], ["O", 0.6981, 0.2979, 0.6181], ["O", 0.228, 0.492, 0.8155], ["O", 0.9076, 0.8157, 0.5235], ["O", 0.7267, 0.0032, 0.3604], ["Sn", 0.528, 0.3856, 0.5044], ["O", 0.6461, 0.271, 0.2314], ["Zr", 0.4223, 0.6284, 0.809], ["O", 0.591, 0.9867, 0.6083], ["O", 0.1612, 0.1841, 0.4422], ["Sn", 0.2084, 0.8932, 0.3449], ["O", 0.2649, 0.6838, 0.2156], ["Sn", 0.1346, 0.0439, 0.7565], ["Sn", 0.3908, 0.8038, 0.2651], ["Zr", 0.4884, 0.4814, 0.3925], ["Sn", 0.0949, 0.5531, 0.5073], ["O", 0.7583, 0.2037, 0.5424], ["O", 0.409, 0.151, 0.6086], ["Sn", 0.5473, 0.5356, 0.7204], ["Sn", 0.5717, 0.1363, 0.5762], ["Sn", 0.8327, 0.197, 0.4735], ["Sn", 0.0859, 0.6755, 0.6316], ["Sn", 0.3051, 0.6896, 0.3977], ["Sn", 0.2823, 0.0259, 0.5527], ["O", 0.4557, 0.9909, 0.2204], ["O", 0.0036, 0.0417, 0.7056], ["O", 0.1584, 0.418, 0.515], ["Sn", 0.0392, 0.1996, 0.6639], ["O", 0.7122, 0.7297, 0.7431], ["O", 0.8379, 0.1662, 0.6534], ["O", 0.1413, 0.4974, 0.3782], ["O", 0.4528, 0.3049, 0.4374], ["Zr", 0.028, 0.8258, 0.4492], ["O", 0.8276, 0.0131, 0.7976], ["O", 0.7113, 0.8458, 0.568], ["O", 0.4108, 0.9418, 0.6908], ["Zr", 0.1399, 0.2465, 0.5529], ["H", 0.255, 0.7355, 0.1897], ["H", 0.5344, 0.0291, 0.1995], ["H", 0.2255, 0.3021, 0.2154], ["H", 0.6287, 0.3358, 0.2151], ["H", 0.0068, 0.4175, 0.8406], ["H", 0.5127, 0.2948, 0.9086], ["H", 0.3955, 0.4901, 0.8946], ["H", 0.7886, 0.1081, 0.8613]]}, "structure_after_r2scan": {"lattice_angstrom": [[11.46, 0.0, 0.0], [-5.73, 9.924, 0.0], [0.0, 0.0, 27.332]], "sites_fractional": [["Mo", 0.1301, 0.6918, 0.0476], ["Se", 0.7971, 0.3588, 0.9867], ["Se", 0.7988, 0.3608, 0.1086], ["Mo", 0.2972, 0.0265, 0.0484], ["Se", 0.9647, 0.6932, 0.9866], ["Se", 0.964, 0.6925, 0.1085], ["Mo", 0.1308, 0.1929, 0.0479], ["Se", 0.7979, 0.8602, 0.9866], ["Se", 0.7977, 0.859, 0.1086], ["Mo", 0.2979, 0.5268, 0.0479], ["Se", 0.9641, 0.1924, 0.9869], ["Se", 0.9648, 0.1937, 0.1087], ["Mo", 0.4644, 0.8596, 0.0484], ["Se", 0.1314, 0.5261, 0.9866], ["Se", 0.1303, 0.5254, 0.1086], ["Mo", 0.4648, 0.3598, 0.0476], ["Se", 0.1314, 0.0264, 0.987], ["Se", 0.1301, 0.0264, 0.1089], ["Mo", 0.6312, 0.6933, 0.0474], ["Se", 0.2978, 0.3597, 0.9872], ["Se", 0.298, 0.3599, 0.1085], ["Mo", 0.7982, 0.0262, 0.048], ["Se", 0.4643, 0.6946, 0.9872], ["Se", 0.4651, 0.6926, 0.1088], ["Mo", 0.6313, 0.1931, 0.0484], ["Se", 0.2979, 0.8599, 0.9874], ["Se", 0.296, 0.8587, 0.1082], ["Mo", 0.798, 0.5266, 0.0474], ["Se", 0.4645, 0.1918, 0.9878], ["Se", 0.4645, 0.1938, 0.1091], ["Mo", 0.9643, 0.8595, 0.0477], ["Se", 0.6311, 0.5264, 0.9865], ["Se", 0.6316, 0.5268, 0.1083], ["Mo", 0.9645, 0.3596, 0.0475], ["Se", 0.6309, 0.0261, 0.9875], ["Se", 0.6317, 0.0265, 0.1091], ["O", 0.4525, 0.6451, 0.5598], ["O", 0.7182, 0.1027, 0.8576], ["O", 0.0648, 0.3135, 0.6063], ["O", 0.0763, 0.1562, 0.3432], ["Sn", 0.3713, 0.5286, 0.4998], ["Sn", 0.7821, 0.367, 0.2932], ["Sn", 0.3012, 0.1185, 0.4337], ["O", 0.9498, 0.4052, 0.4635], ["Zr", 0.6205, 0.497, 0.8609], ["O", 0.5587, 0.2528, 0.7045], ["O", 0.9698, 0.4257, 0.2718], ["Sn", 0.9919, 0.8848, 0.5985], ["Sn", 0.759, 0.2667, 0.816], ["O", 0.6264, 0.6207, 0.3431], ["O", 0.9624, 0.1361, 0.519], ["O", 0.7101, 0.3891, 0.8449], ["Sn", 0.8951, 0.3188, 0.6048], ["O", 0.1279, 0.9588, 0.3947], ["O", 0.655, 0.9254, 0.7167], ["Sn", 0.8172, 0.6482, 0.3453], ["O", 0.0528, 0.7554, 0.6931], ["Sn", 0.8076, 0.433, 0.4245], ["O", 0.9448, 0.4735, 0.558], ["O", 0.4173, 0.9468, 0.5565], ["O", 0.361, 0.3608, 0.536], ["O", 0.5358, 0.4999, 0.6494], ["O", 0.5419, 0.7591, 0.6438], ["Sn", 0.0711, 0.5532, 0.3256], ["O", 0.2735, 0.6775, 0.3182], ["O", 0.2374, 0.0304, 0.2964], ["Sn", 0.2434, 0.2079, 0.2982], ["O", 0.9797, 0.8454, 0.7777], ["O", 0.8396, 0.842, 0.3443], ["O", 0.4004, 0.0621, 0.3874], ["O", 0.2029, 0.6674, 0.5718], ["O", 0.091, 0.321, 0.7195], ["O", 0.1654, 0.8804, 0.6043], ["O", 0.3976, 0.3562, 0.7255], ["O", 0.93, 0.677, 0.6044], ["Sn", 0.6461, 0.9571, 0.792], ["Sn", 0.6138, 0.6536, 0.6023], ["Sn", 0.1173, 0.3128, 0.7885], ["O", 0.2906, 0.7068, 0.6558], ["O", 0.9086, 0.9093, 0.4444], ["O", 0.6296, 0.1828, 0.3219], ["O", 0.6233, 0.7987, 0.8335], ["O", 0.5451, 0.5245, 0.7988], ["Zr", 0.4092, 0.7841, 0.5928], ["O", 0.8043, 0.7873, 0.6478], ["Sn", 0.8302, 0.9333, 0.5094], ["Zr", 0.7401, 0.9548, 0.6462], ["O", 0.0259, 0.6719, 0.4971], ["O", 0.2335, 0.9697, 0.4845], ["O", 0.6731, 0.4597, 0.386], ["O", 0.9504, 0.1896, 0.417], ["O", 0.7838, 0.6846, 0.8621], ["Zr", 0.1544, 0.3099, 0.3998], ["O", 0.1433, 0.1649, 0.8063], ["O", 0.1675, 0.2667, 0.2463], ["O", 0.8301, 0.3363, 0.7513], ["Sn", 0.808, 0.8206, 0.8136], ["O", 0.1432, 0.0627, 0.5552], ["O", 0.3185, 0.4458, 0.4341], ["Zr", 0.7636, 0.3811, 0.694], ["O", 0.5959, 0.1043, 0.7828], ["Sn", 0.446, 0.7859, 0.7088], ["O", 0.7783, 0.5352, 0.2862], ["O", 0.9037, 0.6574, 0.4126], ["Sn", 0.4646, 0.1215, 0.274], ["O", 0.9472, 0.0301, 0.6136], ["O", 0.7052, 0.215, 0.4304], ["O", 0.3265, 0.3348, 0.3559], ["Sn", 0.6212, 0.7964, 0.3478], ["O", 0.198, 0.7699, 0.4047], ["O", 0.4282, 0.269, 0.2683], ["O", 0.9567, 0.4764, 0.6562], ["O", 0.2953, 0.0193, 0.7933], ["O", 0.497, 0.1946, 0.5254], ["Sn", 0.8872, 0.7546, 0.7106], ["O", 0.966, 0.3179, 0.8319], ["Sn", 0.3922, 0.2598, 0.6651], ["Sn", 0.9193, 0.016, 0.3828], ["O", 0.3922, 0.9385, 0.3081], ["Sn", 0.587, 0.0664, 0.3839], ["O", 0.8853, 0.4292, 0.3594], ["Sn", 0.4319, 0.0734, 0.7407], ["O", 0.294, 0.6524, 0.4749], ["O", 0.4414, 0.8086, 0.7844], ["Sn", 0.8557, 0.5866, 0.5412], ["O", 0.4639, 0.3346, 0.8932], ["O", 0.4673, 0.649, 0.3885], ["O", 0.2271, 0.2431, 0.631], ["O", 0.718, 0.992, 0.4744], ["O", 0.6635, 0.537, 0.5608], ["O", 0.4889, 0.8696, 0.3867], ["O", 0.4774, 0.5696, 0.8838], ["O", 0.4425, 0.6201, 0.7355], ["O", 0.5507, 0.5519, 0.472], ["O", 0.751, 0.5439, 0.7113], ["O", 0.0439, 0.718, 0.3219], ["O", 0.2807, 0.0871, 0.7033], ["O", 0.7376, 0.4496, 0.4902], ["O", 0.5672, 0.8075, 0.2801], ["O", 0.7115, 0.2951, 0.6229], ["O", 0.2437, 0.4849, 0.8181], ["O", 0.9198, 0.8153, 0.5266], ["O", 0.7356, 0.9974, 0.3637], ["Sn", 0.5387, 0.3842, 0.5077], ["O", 0.6536, 0.2713, 0.2348], ["Zr", 0.4371, 0.6284, 0.8133], ["O", 0.6007, 0.9846, 0.6118], ["O", 0.1716, 0.1802, 0.446], ["Sn", 0.2164, 0.8902, 0.347], ["O", 0.2844, 0.6968, 0.2111], ["Sn", 0.1455, 0.0318, 0.7602], ["Sn", 0.3995, 0.8001, 0.2653], ["Zr", 0.4972, 0.4777, 0.3954], ["Sn", 0.1057, 0.5507, 0.5107], ["O", 0.7695, 0.2017, 0.546], ["O", 0.4215, 0.1498, 0.6128], ["Sn", 0.5616, 0.5371, 0.7238], ["Sn", 0.584, 0.1357, 0.5802], ["Sn", 0.8425, 0.1946, 0.477], ["Sn", 0.0985, 0.6754, 0.6355], ["Sn", 0.315, 0.6854, 0.4], ["Sn", 0.2958, 0.0262, 0.5563], ["O", 0.4659, 0.9911, 0.2221], ["O", 0.0133, 0.0199, 0.7065], ["O", 0.1684, 0.4154, 0.5184], ["Sn", 0.0481, 0.1866, 0.6672], ["O", 0.7247, 0.7329, 0.7466], ["O", 0.8502, 0.1609, 0.6573], ["O", 0.1514, 0.4941, 0.3811], ["O", 0.4621, 0.3019, 0.4411], ["Zr", 0.0372, 0.8234, 0.4529], ["O", 0.8425, 0.0066, 0.7996], ["O", 0.7182, 0.8424, 0.5699], ["O", 0.4244, 0.942, 0.6948], ["Zr", 0.1512, 0.2442, 0.5565], ["H", 0.2867, 0.7586, 0.1864], ["H", 0.5342, 0.0277, 0.1967], ["H", 0.2339, 0.3123, 0.221], ["H", 0.6342, 0.3376, 0.2207], ["H", 0.0176, 0.4039, 0.8484], ["H", 0.4435, 0.2443, 0.8855], ["H", 0.4019, 0.4863, 0.8956], ["H", 0.8012, 0.1062, 0.8673]]}, "definitions": "The barrier for holes is the channel's valence edge less the insulator's, and that for electrons is the insulator's conduction edge less the channel's. By our own rule, the glass's valence edge passes over one filled level for every 20 anions, which in oxides usually puts it 0.2 to 0.7 eV under the highest, and with nitrogen can put it further. Its conduction edge passes over up to as many empty levels that are spread over fewer than ten atoms.", "run_times": ["r²SCAN and HSE06 on the channel in our DFT code, 2 runs (3 to 12 atoms): 10 to 58 s each on 16 vCPUs (AMD EPYC).", "melt, quench and vibrations of the glass with PET-MAD, 6 runs (105 atoms): 1,659 to 2,196 s each on 4 vCPUs (AMD EPYC).", "r²SCAN relaxation of the glass in our DFT code, 6 runs (105 atoms): 96 to 334 s each on 16 vCPUs (AMD EPYC, Intel Xeon).", "levels of the glass in our DFT code, once with HSE06 and twice with dielectric-dependent PBE0, 6 runs (105 atoms): 301 to 720 s each on 16 vCPUs (AMD EPYC, Intel Xeon).", "melt and quench of the film with PET-MAD, 16 runs (147 atoms): 1,055 to 3,185 s each on 4 vCPUs (AMD EPYC, Intel Xeon).", "relaxation of the sheet on the film with PET-MAD and D3, 16 runs (183 atoms): 414 to 853 s each on 4 vCPUs (AMD EPYC).", "r²SCAN+rVV10 relaxation of the stack in our DFT code, 16 runs (183 atoms): 95 to 271 s each on 16 vCPUs (AMD EPYC, Intel Xeon)."]}